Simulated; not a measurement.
{"formula": "Ti2MoCo6Ni3", "space_group": "R3m", "property": "electric field gradients and quadrupole couplings", "method": {"name": "r²SCAN", "program": "our DFT code", "known_error": "In our tests on 74 crystals, none a known magnet or with a U, 83 quadrupole couplings lay typically 10% from the measured ones, but small ones can be far off, and in four salts with nearly degenerate d orbitals Fe's Mössbauer splittings were mostly 1.6 to 3 times too large."}, "notes": ["The gradients are for atoms at rest. Vzz is the tensor's principal value of largest size. A coupling is the size of eQVzz/h, for the isotope's tabulated quadrupole moment Q (Stone, IAEA, INDC(NDS)-0833, 2021). A site's number counts its element's sites in the structure's order.", "The gradient at Ni is less sure than the known error says. In our repeats of gradients over 0.3 × 10²¹ V/m² that passed our other checks, our DFT code's and VASP's sizes differed by over a quarter at 17 of 48 sites of Ni and 12 of 44 of Ir, against 4% of all others.", "The gradients are those of the magnetic state, whose order, uneven filling of the orbitals or slight distortion can give a site a gradient or an asymmetry that the structure's symmetry forbids. Where it makes a site's atoms differ, the largest is given. An NQR line leaves out the hyperfine field of that order, which would split it.", "The remaining notes are on the crystal's structure and ground state.", "r²SCAN puts the magnetic metals Cr, Fe and Co too low in energy beside many of their compounds, so one that has been made can seem unstable, most of all where that element is among its competing phases.", "r²SCAN can give a metal moments that are too large, or that the real one lacks, and can choose the wrong order."], "caution": "Some of these results are doubtful; see the notes after them.", "structure": {"cell": {"a": 5.056, "c": 18.515}, "sites": [["Ti", "3a", 0, 0, 0], ["Ti", "3a", 0, 0, 0.2146], ["Mo", "3a", 0, 0, 0.4318], ["Co", "9b", 0.1593, 0.8407, 0.772], ["Co", "9b", 0.173, 0.827, 0.327], ["Ni", "9b", 0.1659, 0.8341, 0.5491]], "relaxed_in": "r²SCAN", "starting_structure": "a calculated one, made by putting other elements into a structure from the Materials Project or the Crystallography Open Database and relaxing it with the learned potential PET-OMat"}, "values": {"sites": {"Ti1": {"Vzz_1e21_V_per_m2": -0.17, "asymmetry": 0.0, "isotope": "49Ti", "quadrupole_coupling_size_MHz": 1.03, "highest_NQR_line_MHz": 0.22}, "Ti2": {"Vzz_1e21_V_per_m2": -2.06, "asymmetry": 0.0, "isotope": "49Ti", "quadrupole_coupling_size_MHz": 12.3, "highest_NQR_line_MHz": 2.63}, "Mo": {"Vzz_1e21_V_per_m2": -0.58, "asymmetry": 0.0, "isotope": "95Mo", "quadrupole_coupling_size_MHz": 0.306, "highest_NQR_line_MHz": 0.092}, "Co1": {"Vzz_1e21_V_per_m2": 2.96, "asymmetry": 0.59, "Vzz_axis": "at right angles to c (towards a neighbouring Mo)", "isotope": "59Co", "quadrupole_coupling_size_MHz": 30.0, "highest_NQR_line_MHz": 6.2}, "Co2": {"Vzz_1e21_V_per_m2": -2.1, "asymmetry": 0.43, "Vzz_axis": "at 45° to its shortest bond (to Co)", "isotope": "59Co", "quadrupole_coupling_size_MHz": 21.4, "highest_NQR_line_MHz": 4.49}, "Ni": {"Vzz_1e21_V_per_m2": -2.21, "asymmetry": 0.4, "isotope": "61Ni", "quadrupole_coupling_size_MHz": 8.66, "highest_NQR_line_MHz": 4.44}}}, "ground_state": {"method": "r²SCAN", "program": "our DFT code", "energy_above_hull_meV_per_atom": 73, "magnetic_order": "ferromagnetic"}, "notes_on_the_results": {"notes": ["By Löwdin's projections, Co1's d orbitals hold 7.88 electrons, and dxy + dx²−y² − (dxz + dyz)/2 − dz² is +0.11, with z along the axis of Vzz; Co2's d orbitals hold 7.86 electrons, and dxy + dx²−y² − (dxz + dyz)/2 − dz² is −0.06, with z along the axis of Vzz. These counts move charge from anions to cations, so they compare only between sites with like neighbours, and to about 0.03 electron. A positive imbalance makes Vzz more positive, but uneven p orbitals, which aren't counted, often outweigh it.", "At Ti1, Ti2, Mo and Ni, a coarser mesh of k-points may change the gradient by up to a quarter, or by 0.04 × 10²¹ V/m² where it is small."]}, "run_times": {"this_property": ["Our DFT code, r²SCAN single point with electric field gradients, 2 runs (12 atoms, spin-polarised): 64 s (700 k-points) and 1.9 min (1,600 k-points) on 16 vCPUs (AMD EPYC).", "Our DFT code, r²SCAN single point (12 atoms, 800 k-points, spin-polarised): 86 s on 16 vCPUs (AMD EPYC).", "Together these used 70 vCPU-minutes."]}}